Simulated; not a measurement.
{"property": "formation energy and charge levels of a defect in a 2D semiconductor or insulator", "host": "monolayer WSe₂ (2H) under 4% biaxial tension", "formula": "WSe2", "defect": "As on a site of Se", "symbol": "As_Se", "series": ["Atoms on a site of Se, in monolayer WSe₂ under 4% biaxial tension, with what is put in changing", "As_Se in monolayer WSe₂, with the biaxial strain changing"], "method": "Plane-wave PAW DFT in our DFT code, on a free-standing monolayer that repeats only in its plane, with no symmetry and no vibrations. r²SCAN+rVV10 made 56 rough relaxations in a cell of 48 sites at one k-point, from different sites, remade bonds, random moves and net spins, and from the lowest neutral shapes among 120 relaxations in a learned potential. The search had no starts from the learned potential PET-MAD. In 3,051 other cases its starts gave a neutral form over 0.1 eV (4% of a typical gap) below the other first starts' in 1.0%, and such a form of another defect in 2.4%. That test covered only neutral states. r²SCAN+rVV10 relaxed the lowest few at each charge in the main cell of 108 sites at Γ, and HSE06, which has no dispersion here, relaxed the lowest few of those, and each charge's shape at the next. r²SCAN+rVV10 also tried HSE06's lowest. rev-vdW-DF2 relaxed only r²SCAN+rVV10's lowest, or failing that HSE06's. Each of these three functionals has its own lattice, which is strained and held. Forces were brought under 0.025 eV/Å. The charges from −2 to +2 were tried. The screened hybrid is a single point on HSE06's structure. It is r²SCAN with a share of exact exchange that follows the sheet's calculated screening, from 6% at short range to 100% at long range. Spin–orbit coupling is only in the values that name it, which are single points with any moment along the normal. Each listed charge's lowest state in the main cell was tested by our DFT code's search for lower electronic states. A charged cell is corrected to a lone defect by our own form of the dielectric-slab correction (after Komsa and others, Phys. Rev. X 4, 031044), with r²SCAN+rVV10's static polarisabilities and the far atoms' potentials.", "lab_check_and_known_error": "This kind missed its lab check for levels, sites and ionisation energies, and passed it for the type of doping. The levels were measured by tunnelling in Mo and W dichalcogenides on substrates, while these sheets are free, and are themselves uncertain by 0.1 to 0.35 eV. With spin–orbit shifts added, HSE06's one-electron levels missed 21 measured depths by 0.30 eV on average (14% of the gap, against a mark of 10%), mostly by being shallower, and ordered 87% of clearly different pairs rightly. Its charge transition levels missed 12 by 0.29 eV (15%), the screened hybrid's by 0.27 (14%), and both ordered only 55% rightly. HSE06 had the measured type of doping in 24 of 26 cases, and the site, shape or spin in 10 of 14, some of them measured on thicker crystals, and two hosts' ionisation energies missed by 3% on average. Before doubtful measurements were set aside those were 25 of 29, 10 of 15 and, for three hosts, 6%. No formation energy was checked against a measurement. In r²SCAN+rVV10, and mostly in Mo and W dichalcogenides, a cell about twice as large moved formation energies and levels by 0.02 eV on average (under 1% of the mean energy or gap), though a shallow carrier's can move by 0.2. In that functional VASP repeated 49 formation energies to 0.02 eV on average (0.7% of their mean size), and 99 levels to under 0.01 eV (0.3% of the gap). In 59 cases from across this kind, a search with three times the starts found an HSE06 state that was over 0.1 eV lower (4% of a typical gap) at 10 of 195 charges, by up to 0.85 eV, though at none in a Mo or W dichalcogenide.", "definitions": "A defect counts as named while its guests stay near their sites and no other atom leaves its own by most of a bond. Other defects of the same atoms, such as swaps, weren't searched in full. Charge transition levels are thermodynamic, between the lowest shapes and spins found at each charge, and include the weakly screened energy of charging a sheet in vacuum. Of the band gaps, only the screened hybrid's and G₀W₀'s have that energy too, so a level just beyond another method's edge (a negative depth) can be inside a free sheet's gap. The screened hybrid's depths can be a few tenths of an eV too large, as its gap is mostly wider than G₀W₀'s and lacks spin–orbit coupling. A substrate or a dielectric would narrow the gap, and make donors and acceptors shallower. A carrier spreads over the cell if its mean weight on the outer half of the atoms is over 60% of that on all. A charge that is only such a carrier isn't counted, and a method that doesn't hold a charge has no value for its levels. A defect that is positive at mid-gap acts as a donor, and one that is negative as an acceptor, while a neutral one may still be a deep trap. There two charges are given where a level lies within 0.1 eV, and a neutral defect's spread carrier counts as given up. The screening length is 2π times the in-plane polarisability. One-electron levels are Kohn–Sham eigenvalues above that method's valence band, aligned by the far atoms with no charge correction. They're among the ten bands on either side of the last filled one, less those that spread over the cell. Without spin or spin–orbit coupling each holds two electrons. HSE06's solid reservoirs have r²SCAN+rVV10's cells, which are scaled to its own minimum unless they hold layers, chains or molecules. In a limit that is rich in one of the host's elements, the monolayer sets the other's, and no further compound is considered. A method in which the monolayer is unstable against its elements has no such limits. Heights count from the bent sheet, and nearest atoms are in Å from the defect's middle, with z along the normal. Moments are Hirshfeld's. A small v is a vacancy.", "notes": ["At the charge +2, r²SCAN+rVV10 didn't hold a further hole at the defect.", "At the charge -2, r²SCAN+rVV10 didn't hold a further electron at the defect.", "In the screened hybrid the charge +1 is stable over less than 0.15 eV, which is within the method's error."], "host_values": {"lattice_constants_Å": {"HSE06": [3.419], "r²SCAN+rVV10": [3.431], "rev-vdW-DF2": [3.437]}, "bonds_in_HSE06_Å": {"W–Se": [2.55]}, "band_gap_eV": {"HSE06": 1.49, "screened hybrid": 1.95, "r²SCAN+rVV10": 1.12, "rev-vdW-DF2": 1.09, "r²SCAN+rVV10 with spin–orbit coupling": 0.96}, "valence_band_from_the_vacuum_eV": {"HSE06": -5.59, "screened hybrid": -5.85, "r²SCAN+rVV10": -5.4, "rev-vdW-DF2": -5.42, "r²SCAN+rVV10 with spin–orbit coupling": -5.26}, "static_screening_length_in_r²SCAN+rVV10_Å": 47.7, "formation_energy_eV_per_formula_unit": {"HSE06": -1.8, "r²SCAN+rVV10": -1.48, "rev-vdW-DF2": -1.35}}, "formation_energy_when_neutral_eV": {"from solid As (R-3m) and solid Se (P3_121)": {"HSE06": 1.73, "r²SCAN+rVV10": 1.62, "rev-vdW-DF2": 1.57}, "on the two limits": "They are lower bounds, since a guest's own compounds with the host's elements may form first, which can raise them by several eV.", "W-rich, with As from solid As (R-3m)": {"HSE06": 0.83, "r²SCAN+rVV10": 0.88, "rev-vdW-DF2": 0.89}, "Se-rich, with As from solid As (R-3m)": {"HSE06": 1.73, "r²SCAN+rVV10": 1.62, "rev-vdW-DF2": 1.57}}, "charge_with_the_Fermi_level_at_mid_gap": {"HSE06": "-1", "screened hybrid": "-1", "r²SCAN+rVV10": "-1", "rev-vdW-DF2": "-1"}, "charges_stable_within_the_gap": {"HSE06": [0, -1], "screened hybrid": [1, 0, -1]}, "charge_transition_levels": [{"transition": "(+1/0)", "caution": "Some of these results are doubtful; see the notes after them.", "from_the_vacuum_eV": {"HSE06": -5.85, "screened hybrid": -5.81}, "above_the_valence_band_eV": {"HSE06": -0.26, "screened hybrid": 0.04}, "below_the_conduction_band_eV": {"HSE06": 1.74, "screened hybrid": 1.92}, "notes_on_the_results": {"caution": ["The defect overlaps its images, so this value depends on the cell's size."]}}, {"transition": "(0/-1)", "caution": "Some of these results are doubtful; see the notes after them.", "from_the_vacuum_eV": {"HSE06": -5.04, "screened hybrid": -5.03, "r²SCAN+rVV10": -4.96, "rev-vdW-DF2": -4.99, "r²SCAN+rVV10 with spin–orbit coupling": -4.91}, "above_the_valence_band_eV": {"HSE06": 0.55, "screened hybrid": 0.82, "r²SCAN+rVV10": 0.45, "rev-vdW-DF2": 0.43, "r²SCAN+rVV10 with spin–orbit coupling": 0.36}, "below_the_conduction_band_eV": {"HSE06": 0.94, "screened hybrid": 1.14, "r²SCAN+rVV10": 0.67, "rev-vdW-DF2": 0.66, "r²SCAN+rVV10 with spin–orbit coupling": 0.61}, "notes_on_the_results": {"caution": ["In r²SCAN+rVV10 with spin–orbit coupling a carrier spreads over the cell, unlike in HSE06."]}}], "agreement_of_the_methods": "HSE06, r²SCAN+rVV10 and rev-vdW-DF2 agree on the sign of the formation energy from the elements, and span 0.16 eV, or 9% of the largest. HSE06, screened hybrid, r²SCAN+rVV10 and rev-vdW-DF2 agree on its charge at mid-gap. From the vacuum, the 2 functionals' (+1/0) levels span 0.04 eV, or 3% of HSE06's gap. From the vacuum, the 4 functionals' (0/-1) levels span 0.08 eV, or 5% of HSE06's gap.", "states": [{"charge": 1, "method": "HSE06", "net_spin_μB": 0, "structure": "One As lies 0.06 Å inwards from a site of Se, with 3 W at 2.52 Å.", "Bader_charges_e": ["As -0.42"], "one_electron_levels_in_the_gap_eV": {"HSE06": ["0.19: empty, 60% on W, 29% on Se, 10% on As"]}, "charge_correction_eV": 0.66, "nearest_atoms": ["As 0.00 0.00 1.57", "W 0.00 -1.98 0.01", "W -1.72 0.99 0.01", "W 1.71 0.99 0.01", "Se 0.00 0.00 -1.61", "Se -1.71 2.98 1.62", "Se 1.73 -2.97 1.62", "Se 3.44 -0.01 1.62", "Se 1.71 2.98 1.62", "Se -3.44 -0.01 1.62", "Se -1.73 -2.97 1.62"]}, {"charge": 0, "method": "HSE06", "net_spin_μB": 1, "structure": "One As lies 0.06 Å inwards from a site of Se, with 3 W at 2.52 Å.", "largest_moments_μB": ["As 0.24", "W 0.12", "W 0.12", "W 0.12"], "Bader_charges_e": ["As -0.43"], "one_electron_levels_in_the_gap_eV": {"HSE06": ["0.42: down, empty, 53% on W, 25% on Se, 22% on As"], "r²SCAN+rVV10 with spin–orbit coupling": ["0.06 (×2): filled"]}, "nearest_atoms": ["As 0.00 0.00 1.56", "W -1.72 0.99 0.01", "W 1.72 0.99 0.01", "W 0.00 -1.99 0.01", "Se 0.00 0.00 -1.61", "Se -1.71 2.98 1.62", "Se 1.72 -2.97 1.62", "Se 3.43 -0.01 1.62", "Se 1.71 2.98 1.62", "Se -3.43 -0.01 1.62", "Se -1.72 -2.97 1.62"]}, {"charge": -1, "method": "HSE06", "net_spin_μB": 0, "structure": "One As lies on a site of Se, with 3 W at 2.57 Å.", "Bader_charges_e": ["As -0.45"], "one_electron_levels_in_the_gap_eV": {"HSE06": ["0.10: filled, 62% on W, 31% on Se, 7% on As"], "r²SCAN+rVV10 with spin–orbit coupling": ["0.01 (×2): filled"]}, "charge_correction_eV": 0.7, "nearest_atoms": ["As 0.00 0.00 1.65", "W 0.00 -1.96 -0.02", "W -1.70 0.98 -0.02", "W 1.70 0.98 -0.02", "Se 0.00 0.00 -1.64", "Se -3.40 0.00 1.61", "Se -1.70 2.95 1.61", "Se 1.70 -2.95 1.60", "Se 3.40 0.00 1.61", "Se 1.70 2.95 1.61", "Se -1.70 -2.95 1.61"]}], "run_times": ["r²SCAN+rVV10 single point in our DFT code (48 atoms): 34 s on 4 vCPUs (Intel Xeon).", "r²SCAN+rVV10 rough relaxations of the search, up to eight in turn, in our DFT code, 15 runs (48 atoms): 34 to 1,664 s each on 4 vCPUs (AMD EPYC 9755).", "relaxations with a learned potential, and not DFT (48 atoms): 6 s on one shared H100.", "r²SCAN+rVV10 single point in our DFT code, 4 runs (108 atoms): 76 to 137 s each on 16 vCPUs (AMD EPYC 9755, Intel Xeon, Intel Xeon 6975P-C).", "r²SCAN+rVV10 relaxation in our DFT code, 6 runs (108 atoms): 117 to 655 s each on 16 vCPUs (AMD EPYC 9755, Intel Xeon 6975P-C).", "HSE06 single point in our DFT code (108 atoms): 291 s on 16 vCPUs (AMD EPYC 9755).", "HSE06 relaxation in our DFT code, 3 runs (108 atoms): 14 to 41 s each on one H100.", "HSE06 search for a lower electronic state in our DFT code, 3 runs (108 atoms): 45 to 122 s each on one H100.", "screened hybrid single point in our DFT code (108 atoms): 25 s on one H100.", "screened hybrid single point with a search for a lower electronic state in our DFT code, 3 runs (108 atoms): 50 to 129 s each on one H100.", "rev-vdW-DF2 single point in our DFT code (108 atoms): 64 s on 16 vCPUs (Intel Xeon).", "rev-vdW-DF2 relaxation with a search for a lower electronic state in our DFT code, 3 runs (108 atoms): 115 to 347 s each on 16 vCPUs (AMD EPYC 9755).", "r²SCAN+rVV10 search for a lower electronic state in our DFT code, 2 runs (108 atoms): 455 to 823 s each on 16 vCPUs (AMD EPYC 9755, Intel Xeon 6975P-C).", "r²SCAN+rVV10 spin–orbit single point in our DFT code (108 atoms): 15 s on one H100.", "r²SCAN+rVV10 spin–orbit single point with a search for a lower electronic state in our DFT code, 2 runs (108 atoms): 28 to 59 s each on one H100."]}